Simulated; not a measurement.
{"formula": "Sc8NiGa3", "space_group": "P6_3mc", "property": "electric field gradients and quadrupole couplings", "method": {"name": "r²SCAN", "program": "our DFT code", "known_error": "In our tests on 74 crystals, none a known magnet or with a U, 83 quadrupole couplings lay typically 10% from the measured ones, but small ones can be far off, and in four salts with nearly degenerate d orbitals Fe's Mössbauer splittings were mostly 1.6 to 3 times too large."}, "notes": ["The gradients are for atoms at rest. Vzz is the tensor's principal value of largest size. A coupling is the size of eQVzz/h, for the isotope's tabulated quadrupole moment Q (Stone, IAEA, INDC(NDS)-0833, 2021). A site's number counts its element's sites in the structure's order.", "The gradient at Ni is less sure than the known error says. In our repeats of gradients over 0.3 × 10²¹ V/m² that passed our other checks, our DFT code's and VASP's sizes differed by over a quarter at 17 of 48 sites of Ni and 12 of 44 of Ir, against 4% of all others.", "The gradients are those of the magnetic state, whose order, uneven filling of the orbitals or slight distortion can give a site a gradient or an asymmetry that the structure's symmetry forbids. Where it makes a site's atoms differ, the largest is given. An NQR line leaves out the hyperfine field of that order, which would split it."], "caution": "Some of these results are doubtful; see the notes after them.", "structure": {"cell": {"a": 9.415, "c": 6.27}, "sites": [["Sc", "2a", 0, 0, 0], ["Sc", "2b", "1/3", "2/3", 0.1114], ["Sc", "6c", 0.1724, 0.8276, 0.7695], ["Sc", "6c", 0.4706, 0.5294, 0.4802], ["Ni", "2b", "1/3", "2/3", 0.7161], ["Ga", "6c", 0.1645, 0.8355, 0.2395]], "relaxed_in": "r²SCAN", "starting_structure": "a guess, made by putting other elements into another crystal's structure, and relaxing or resizing it with learned potentials"}, "values": {"sites": {"Sc1": {"Vzz_1e21_V_per_m2": -2.27, "asymmetry": 0.01, "isotope": "45Sc", "quadrupole_coupling_size_MHz": 12.1, "highest_NQR_line_MHz": 2.59}, "Sc2": {"Vzz_1e21_V_per_m2": -0.63, "asymmetry": 0.03, "isotope": "45Sc", "quadrupole_coupling_size_MHz": 3.36, "highest_NQR_line_MHz": 0.72}, "Sc3": {"Vzz_1e21_V_per_m2": -2.97, "asymmetry": 0.74, "isotope": "45Sc", "quadrupole_coupling_size_MHz": 15.8, "highest_NQR_line_MHz": 3.19}, "Sc4": {"Vzz_1e21_V_per_m2": -2.94, "asymmetry": 0.53, "isotope": "45Sc", "quadrupole_coupling_size_MHz": 15.6, "highest_NQR_line_MHz": 3.25}, "Ni": {"Vzz_1e21_V_per_m2": 2.51, "asymmetry": 0.0, "isotope": "61Ni", "quadrupole_coupling_size_MHz": 9.81, "highest_NQR_line_MHz": 4.91}, "Ga": {"Vzz_1e21_V_per_m2": 3.34, "asymmetry": 0.68, "Vzz_axis": "towards a neighbouring Sc", "isotope": "69Ga", "quadrupole_coupling_size_MHz": 13.8, "highest_NQR_line_MHz": 7.43}}}, "ground_state": {"method": "r²SCAN", "program": "our DFT code", "energy_above_hull_meV_per_atom": 0, "magnetic_order": "antiferromagnetic"}, "notes_on_the_results": {"notes": ["By Löwdin's projections, Ga's p orbital along the axis of Vzz holds 0.96 electrons, and the two across it 1.03 each on average. These counts move charge from anions to cations, so they compare only between sites with like neighbours, and to about 0.03 electron. In our tests an imbalance of under 0.2 electron followed the gradient poorly.", "At Sc1, Sc2, Sc3, Sc4 and Ni, a coarser mesh of k-points may change the gradient by up to a quarter, or by 0.04 × 10²¹ V/m² where it is small.", "The remaining notes are on the crystal's structure and ground state.", "DFT often gives a metal weak moments that the real one lacks, so this one's may not be real."]}, "run_times": {"this_property": ["Our DFT code, r²SCAN single point with electric field gradients, 2 runs (48 atoms, spin-polarised): 5.9 min (60 k-points) and 9.1 min (120 k-points) on 16 vCPUs (Intel Xeon).", "Our DFT code, r²SCAN single point (48 atoms, 144 k-points, spin-polarised): 20 min on 16 vCPUs (Intel Xeon).", "Together these used 9.5 vCPU-hours."]}}